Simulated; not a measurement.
{"formula": "Cs2Mn3S4", "space_group": "Ibam", "property": "band gap and magnetic moments under pressure", "method": {"name": "r²SCAN+rVV10, from cells of slightly less and more volume with the shape and atoms relaxed, at 0 K", "program": "dft", "known_error": "In our tests of r²SCAN on nine mostly stiff crystals without moments, the gap's dE/d ln V was on average 1.0 eV from the measured one and its dE/dP 7 meV per GPa, though a soft crystal's error per GPa can be many times that, and those tests say nothing of a magnet's slopes."}, "notes": ["The remaining notes are on the crystal's structure and ground state.", "Without a U, the gap in r²SCAN+rVV10 of a compound with moments on an open d shell can be several times too narrow.", "r²SCAN+rVV10 can choose the wrong magnetic order, or give one to a crystal that really has none."], "caution": "The crystal's structure or ground state is in some doubt; see the notes after the results.", "values": {"gap_slope_with_pressure_meV_per_GPa": -57.7, "gap_slope_with_log_volume_eV": 1.86, "least_direct_gap_slope_with_log_volume_eV": 1.93, "log_moment_slope_with_log_volume": 0.21, "hydrostatic_bulk_modulus_GPa": 32.2}, "structure": {"cell": {"a": 5.802, "b": 11.371, "c": 14.058}, "sites": [["Cs", "8j", 0.2331, 0.3797, 0], ["Mn", "4a", 0, 0, 0.25], ["Mn", "8g", 0, 0.262, 0.25], ["S", "16k", 0.2263, 0.1329, 0.1543]], "relaxed_in": "r²SCAN+rVV10", "starting_structure": "a measured one from the Crystallography Open Database"}, "ground_state": {"method": "r²SCAN+rVV10", "program": "dft", "energy_above_hull_meV_per_atom": 0, "band_gap_eV": 2.24, "magnetic_order": "antiferromagnetic"}, "notes_on_the_results": {"notes": ["With 2% less and more volume (steps of 0.02 in ln V), and the shape and atoms relaxed, in the same magnetic order, the pressure changes by +0.68 and −0.61 GPa, which is a bulk modulus of 32.2 GPa. Each 1% of volume changes a by 0.33%, b by 0.28% and c by 0.39%.", "The r²SCAN+rVV10 gap changes by −38 meV when squeezed and by +37 meV when stretched, so dE/d ln V is 1.86 eV and dE/dP is −57.7 meV per GPa.", "The least direct gap changes by −40 meV when squeezed and by +38 meV when stretched, so its dE/d ln V is 1.93 eV and its dE/dP is −59.8 meV per GPa.", "The integral of the spin density's size, which is 1.52 μB per atom, changes by −0.42% when squeezed and by +0.40% when stretched, so d ln m/d ln V is 0.21.", "The remaining notes are on the crystal's structure and ground state.", "Only estimates put some other structures of this formula higher, so one may still be lower. They rest partly on a stored DFT result in the DFT code's r²SCAN, shifted by a fit to the scale of the DFT code's r²SCAN+rVV10, and partly on a structure that a learned potential relaxed, and DFT didn't."]}, "run_times": {"this_property": ["r²SCAN+rVV10 relaxation in a fixed cell, 6 runs (18 atoms, 80 k-points, spin-polarised): from 32 s to 49 s (both of those: 3 steps) on 16 vCPUs (AMD EPYC), summing to 3.8 min.", "r²SCAN+rVV10 single point with band energies, 3 runs (18 atoms, 80 k-points, bands at 41 k-points, spin-polarised): 29 to 38 s each on 16 vCPUs (AMD EPYC), summing to 97 s.", "Together these used 87 vCPU-minutes."]}}